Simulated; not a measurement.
{"formula": "Fe4O5", "space_group": "Cmcm", "property": "quasiparticle band gap", "method": {"name": "G₀W₀ from r²SCAN, without phonons or spin–orbit coupling", "program": "VASP 6.6.1", "known_error": "In our tests on 16 magnetic insulators of 3d metals, G₀W₀ from r²SCAN missed the measured gap, mostly an optical one, by 0.35 eV on average and by 1.1 at worst, and was usually too narrow, but in one more, which r²SCAN leaves nearly without a gap, it was 2.3 eV too narrow."}, "notes": ["The remaining notes are on the crystal's structure and ground state.", "In our tests on oxides, the gap in r²SCAN with a U missed measured ones by 0.5 eV on average, and was about as often too wide as too narrow.", "r²SCAN+U can choose the wrong magnetic order, or give one to a crystal that really has none."], "caution": "The crystal's structure or ground state is in some doubt; see the notes after the results.", "values": {"band_gap_eV": null}, "structure": {"cell": {"a": 2.885, "b": 9.946, "c": 12.593}, "sites": [["Fe", "4a", 0, 0, 0], ["Fe", "4c", 0, 0.4944, 0.25], ["Fe", "8f", 0, 0.2625, 0.6156], ["O", "4c", 0, 0.8458, 0.25], ["O", "8f", 0, 0.0793, 0.1484], ["O", "8f", 0, 0.3654, 0.0358]], "relaxed_in": "r²SCAN+U (U = 2.5 eV on Fe)", "starting_structure": "a measured one from the Crystallography Open Database"}, "ground_state": {"method": "r²SCAN+U", "program": "our DFT code", "energy_above_hull_meV_per_atom": 68, "band_gap_eV": 0.96, "magnetic_order": "antiferromagnetic", "kind_of_order_is_decided_in_this_method": false}, "notes_on_the_results": {"notes": ["G₀W₀ gives no result, since VASP's run in r²SCAN ended with no gap, and so would screen the crystal as a metal.", "The remaining notes are on the crystal's structure and ground state.", "An atom of Fe has a shortest bond of 2.03 Å, against 2.20 in the starting structure.", "The lowest calculated mixture of competing phases rests on the fitted energy of Fe, with which that metal's compounds are usually off by 0.1 eV for each of its atoms, and seldom by over 0.3. Alloys and other metal-rich compounds of Fe are left out in r²SCAN+U, and one of them might lower the mixture.", "The magnetic order is undecided, since the lowest states are too close to rank with confidence.", "In its magnetic order, a distortion shifts atoms by up to 0.03 Å, which is averaged out in the structure that is given."]}, "run_times": {"this_property": ["VASP, ground state for G₀W₀, unfinished (36 atoms, 12 k-points): 11 min on 32 vCPUs (AMD EPYC)."]}}